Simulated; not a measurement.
{"formula": "Ti3Pt2Ga4", "space_group": "C2/m", "property": "magnetic moments under pressure", "method": {"name": "r²SCAN, from cells of slightly less and more volume with the shape and atoms relaxed, at 0 K", "program": "dft", "known_error": "In our tests of r²SCAN on three strongly magnetic metals, the net moment's fall with pressure was within 12% of the measured one in two of them, but three times too small in YFe₂, and in 29 crystals whose d ln m/d ln V was 1 or more, another meta-GGA found no magnetic order in half, and typically differed by a factor of two in the rest."}, "notes": ["The values leave out spin–orbit coupling.", "The remaining notes are on the crystal's structure and ground state.", "r²SCAN can give a metal moments that are too large, or that the real one lacks, and can choose the wrong order."], "structure": {"cell": {"a": 9.348, "b": 4.315, "c": 8.092, "beta": 120.97}, "sites": [["Ti", "2a", 0, 0, 0], ["Ti", "4i", 0.3374, 0, 0.329], ["Pt", "4i", 0.3896, 0, 0.7259], ["Ga", "4i", 0.0859, 0, 0.4195], ["Ga", "4i", 0.3059, 0, 0.9751]], "relaxed_in": "r²SCAN", "starting_structure": "a calculated one from the Alexandria database"}, "values": {"log_moment_slope_with_log_volume": 4.33, "hydrostatic_bulk_modulus_GPa": 144}, "ground_state": {"method": "r²SCAN", "program": "dft", "energy_above_hull_meV_per_atom": 14, "magnetic_order": "ferromagnetic"}, "notes_on_the_results": {"notes": ["With 2% less and more volume (steps of 0.02 in ln V), and the shape and atoms relaxed, in the same magnetic order, the pressure changes by +3.01 and −2.76 GPa, which is a bulk modulus of 144 GPa. Each 1% of volume changes a by 0.32%, b by 0.28% and c by 0.30%, and the angles too.", "The integral of the spin density's size, which is 0.16 μB per atom, changes by −8.64% when squeezed and by +8.68% when stretched, so d ln m/d ln V is 4.33. The net moment changes by −0.005 and +0.001 μB per formula unit."]}, "run_times": {"this_property": ["r²SCAN relaxation in a fixed cell, 7 runs (9 atoms, 720 k-points, spin-polarised): from 56 s (2 steps) to 2.0 min (4 steps) on 16 vCPUs (Intel Xeon), summing to 9.7 min."]}}